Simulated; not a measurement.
{"material": "amorphous SiO₂/largely crystalline HfO₂ with an oxide layer of 75% Be and 25% In", "family": "dipole layers between amorphous silica and largely crystalline hafnia", "design": {"dopant": "In", "codopant": "Be", "share": 75}, "added_cations_1e14_per_cm2": {"Be": 5.44, "In": 1.81}, "method": "Learned potentials made this structure. NEP89 quenched the two films, and PET-MAD relaxed them, and then, with every mass set to 25 u, melted the middle of the stack at 5000 K, held it at 3200 K for 4.5 ps, cooled it to 1400 K in 9 ps and then to 100 K, and relaxed it. r²SCAN at 500 eV (PAW, Γ point, dipole correction) then relaxed it for up to 12 steps, towards 0.12 eV/Å. Atoms tagged 0 stayed where the potentials put them, and those tagged 2 moved as one body. The undoped stacks' and crystalline oxides' values were calculated beforehand in the DFT code, with the same PAW files. A threshold shift is the vacuum step of a blank, which is the same stack with a layer of HfO₂, less this stack's.", "check_against_measurements": "This method missed its check: for six elements, differences between mean shifts were 0.32 V off, where 0.25 was allowed and predicting no change gives 0.44. That supports a large change's direction, and not its size. The other quantities are unchecked. No measured shift was compared for Be. No measured shift was compared for In.", "limits": "There is no silicon channel, gate metal or fixed charge, and the layer was put at the interface by hand. The potentials have no explicit long-range electrostatics. PET-MAD's energies favour large dipoles more than r²SCAN's do, so it probably exaggerates differences between layers. The slab's free faces can set its gap. The melt's height is fixed by an assumed volume for each oxide, which the added thickness mostly repeats.", "note": "This is one small glass. Its step scatters from glass to glass by 0.6 to 1.2 V, depending on the layer, so only the mean of many is a prediction. A state's shares are as the DFT code divides it among the atoms, and another division would give other shares.", "zero_of_the_shifts": "The blank only adds HfO₂ to HfO₂, which should shift nothing, yet its vacuum step lies 0.26 ± 0.05 V from that of the stack with no layer, for an unknown cause. So the zero of these shifts is unsure by about that much, and those from the blank were mostly more negative than the measured ones.", "threshold_shift_of_all_cells_V": {"mean": 0.143, "standard_error": 0.076, "cells": 128, "mean_from_the_stack_with_no_layer": 0.407}, "r2SCAN": {"vacuum_step_hafnia_less_silica_eV": -1.045, "slab_gap_eV": 2.714, "highest_filled_state_shares": {"O": 0.95, "Si": 0.0, "Hf": 0.04, "Be": 0.01, "In": 0.0}, "lowest_empty_state_shares": {"O": 0.43, "Si": 0.03, "Hf": 0.02, "Be": 0.01, "In": 0.51}, "threshold_shift_V": 0.079, "largest_force_left_eV_per_angstrom": 0.119, "dopants": {"Be": {"effective_coordination_number": 3.23, "oxygen_bond_angstrom": 1.599, "share_of_its_oxygens_on_Si": 0.59, "share_of_its_oxygens_on_Hf": 0.47}, "In": {"effective_coordination_number": 3.81, "oxygen_bond_angstrom": 2.092, "share_of_its_oxygens_on_Si": 0.67, "share_of_its_oxygens_on_Hf": 0.44}}, "Si_O_Si_bridges": 40, "oxygens_on_one_Si": 16, "O_O_bonds": 0}, "HSE06_on_that_structure": {"vacuum_step_hafnia_less_silica_eV": -1.101, "slab_gap_eV": 3.801}, "structure_from_the_learned_potentials": {"cell_angstrom": [10.5, 10.5, 28.0], "elements": "O Si Si Si O O O Si O O O O O O O Si O O Si Si O O Si O O Si O O Si O Si O Si O Si O O O Si O O O O O Si Si O O O Si O O O O Si O O Si O O O O O Si O Si O Si Si Si O O O O Hf O O O Hf Hf O Hf O Hf Hf O O Hf O O O O Hf O O O O Hf Hf O O O Hf O O Hf O O O O Hf O Hf Hf O O Hf Hf Hf O O O O O O O O O Hf O O Hf Hf Hf Hf O O O O Hf O O O O Be O O O Be O O O Be O Be In O Be In Be O", "tags": "00010101100101010011101101110001011110000001000010010101011110101100010112121211111222221212111212222222112122211212121121221211112122121122211111111111111111111", "positions_angstrom": [[7.743, 0.365, 5.616], [9.655, 6.299, 8.235], [7.18, 1.645, 6.491], [8.757, 6.224, 11.179], [1.966, 5.513, 5.818], [2.89, 3.884, 9.785], [10.245, 7.582, 7.45], [2.156, 9.147, 10.42], [1.025, 10.239, 10.837], [6.762, 8.245, 5.422], [7.498, 1.3, 8.069], [9.377, 1.142, 10.416], [8.402, 5.485, 7.584], [5.669, 10.209, 12.689], [0.429, 5.288, 8.157], [7.012, 10.208, 13.704], [3.124, 0.401, 6.843], [3.268, 7.054, 7.581], [0.171, 6.205, 15.715], [1.919, 3.727, 11.047], [8.569, 4.668, 11.428], [9.973, 4.476, 5.865], [5.708, 6.456, 11.159], [10.022, 7.303, 16.724], [5.882, 6.712, 7.409], [1.061, 6.473, 11.837], [5.573, 4.989, 11.772], [7.173, 10.301, 10.201], [1.796, 0.036, 7.713], [5.55, 1.588, 6.292], [4.544, 6.226, 8.167], [1.718, 7.648, 10.888], [3.195, 3.532, 8.259], [9.284, 6.689, 9.713], [0.906, 2.027, 15.256], [8.201, 0.027, 12.594], [0.977, 5.026, 11.083], [1.057, 1.199, 8.607], [6.973, 10.341, 8.618], [4.412, 6.795, 5.282], [4.245, 4.676, 7.785], [9.366, 8.758, 5.431], [4.045, 2.17, 8.368], [2.037, 6.062, 13.1], [7.913, 9.271, 6.011], [8.308, 4.665, 6.187], [7.144, 5.593, 5.384], [2.264, 9.379, 8.758], [1.027, 3.423, 14.353], [2.872, 6.86, 6.003], [5.365, 10.351, 8.26], [4.898, 6.51, 9.73], [7.734, 9.245, 7.66], [3.48, 9.511, 11.352], [6.051, 6.814, 5.797], [1.025, 2.402, 10.946], [7.751, 3.126, 6.161], [7.981, 0.825, 11.186], [10.072, 1.251, 14.916], [4.035, 8.787, 14.108], [3.102, 9.117, 17.465], [1.903, 3.441, 7.247], [9.987, 6.841, 12.118], [0.908, 4.65, 6.724], [4.95, 7.516, 12.156], [4.523, 9.054, 12.538], [0.64, 10.018, 6.742], [0.274, 8.526, 6.25], [4.538, 0.976, 7.41], [0.479, 1.108, 10.162], [1.712, 7.989, 5.613], [7.424, 0.872, 14.833], [8.834, 4.143, 18.747], [2.089, 5.834, 20.896], [9.877, 2.376, 18.535], [10.062, 2.338, 20.69], [5.235, 7.312, 15.93], [2.09, 9.334, 20.899], [4.687, 2.449, 18.654], [1.724, 7.709, 17.405], [2.184, 1.049, 15.426], [9.534, 6.044, 18.537], [6.782, 8.862, 14.535], [3.556, 9.333, 22.296], [6.22, 0.59, 21.195], [7.335, 2.341, 20.897], [4.807, 5.839, 20.712], [6.22, 7.588, 21.195], [0.641, 9.501, 17.187], [4.85, 0.587, 22.669], [2.947, 6.18, 18.178], [7.666, 4.09, 22.713], [9.621, 9.327, 18.542], [6.126, 3.914, 18.995], [8.713, 0.646, 18.646], [7.332, 9.339, 20.9], [7.826, 5.924, 17.227], [3.555, 2.332, 22.297], [8.812, 2.338, 22.277], [10.105, 7.588, 22.644], [7.664, 0.591, 22.712], [10.061, 5.837, 20.69], [3.554, 5.833, 22.294], [4.807, 9.338, 20.713], [0.628, 7.537, 19.074], [4.767, 3.218, 15.393], [2.407, 7.582, 22.713], [8.161, 9.305, 17.043], [2.408, 4.083, 22.712], [4.851, 7.584, 22.67], [0.976, 0.583, 21.178], [6.211, 4.441, 15.668], [1.982, 0.484, 17.384], [0.976, 4.083, 21.175], [3.463, 2.919, 16.999], [2.407, 0.582, 22.718], [7.243, 3.98, 17.329], [8.812, 5.837, 22.277], [2.155, 4.252, 17.729], [3.492, 4.048, 19.262], [10.106, 4.085, 22.645], [1.678, 6.929, 15.524], [10.103, 0.588, 22.645], [4.851, 4.086, 22.671], [5.817, 7.843, 18.843], [4.808, 2.34, 20.714], [6.057, 0.635, 18.987], [8.462, 2.416, 16.921], [4.751, 9.577, 18.557], [3.497, 0.773, 18.687], [2.09, 2.332, 20.899], [6.899, 7.699, 17.156], [0.975, 7.584, 21.175], [8.811, 9.337, 22.277], [7.304, 0.654, 17.055], [7.334, 5.838, 20.898], [0.844, 3.879, 19.127], [0.501, 5.2, 16.998], [7.666, 7.588, 22.712], [6.22, 4.089, 21.196], [10.061, 9.338, 20.69], [5.866, 2.212, 16.942], [0.755, 0.746, 19.034], [0.829, 2.425, 16.948], [2.338, 4.387, 13.655], [8.488, 7.68, 18.955], [8.862, 3.08, 13.55], [2.914, 3.611, 12.331], [8.247, 3.419, 12.164], [9.898, 5.45, 14.58], [5.662, 9.734, 16.738], [5.015, 2.192, 13.793], [10.002, 4.017, 14.065], [3.44, 4.669, 14.783], [3.726, 5.558, 19.454], [5.13, 3.104, 12.068], [7.216, 2.264, 11.523], [5.357, 8.75, 15.245], [3.643, 6.732, 14.535], [8.749, 1.729, 14.364], [7.267, 6.926, 11.208]]}, "structure_after_r2SCAN": {"cell_angstrom": [10.5, 10.5, 28.0], "elements": "O Si Si Si O O O Si O O O O O O O Si O O Si Si O O Si O O Si O O Si O Si O Si O Si O O O Si O O O O O Si Si O O O Si O O O O Si O O Si O O O O O Si O Si O Si Si Si O O O O Hf O O O Hf Hf O Hf O Hf Hf O O Hf O O O O Hf O O O O Hf Hf O O O Hf O O Hf O O O O Hf O Hf Hf O O Hf Hf Hf O O O O O O O O O Hf O O Hf Hf Hf Hf O O O O Hf O O O O Be O O O Be O O O Be O Be In O Be In Be O", "tags": "00010101100101010011101101110001011110000001000010010101011110101100010112121211111222221212111212222222112122211212121121221211112122121122211111111111111111111", "positions_angstrom": [[7.743, 0.365, 5.616], [9.655, 6.299, 8.235], [7.18, 1.645, 6.491], [8.637, 6.324, 11.098], [1.966, 5.513, 5.818], [2.916, 3.839, 9.83], [10.245, 7.582, 7.45], [2.063, 9.211, 10.376], [0.933, 10.293, 10.811], [6.762, 8.245, 5.422], [7.498, 1.3, 8.069], [9.309, 1.213, 10.411], [8.402, 5.485, 7.584], [5.512, 10.282, 12.547], [0.429, 5.288, 8.157], [6.782, 10.331, 13.62], [3.124, 0.401, 6.843], [3.268, 7.054, 7.581], [-0.36, 6.663, 15.364], [1.806, 3.83, 11.02], [8.496, 4.758, 11.3], [9.973, 4.476, 5.865], [5.619, 6.511, 11.164], [9.483, 7.775, 16.349], [5.882, 6.712, 7.409], [0.919, 6.578, 11.693], [5.558, 5.017, 11.745], [7.171, 10.287, 10.189], [1.796, 0.036, 7.713], [5.55, 1.588, 6.292], [4.544, 6.226, 8.167], [1.62, 7.716, 10.779], [3.195, 3.532, 8.259], [9.182, 6.787, 9.644], [0.386, 2.383, 14.902], [8.033, 0.112, 12.577], [0.891, 5.146, 10.908], [1.057, 1.199, 8.607], [6.973, 10.341, 8.618], [4.412, 6.795, 5.282], [4.245, 4.676, 7.785], [9.366, 8.758, 5.431], [4.045, 2.17, 8.368], [1.814, 6.21, 13.006], [7.913, 9.271, 6.011], [8.308, 4.665, 6.187], [7.144, 5.593, 5.384], [2.264, 9.379, 8.758], [0.448, 3.773, 13.982], [2.872, 6.86, 6.003], [5.365, 10.351, 8.26], [4.836, 6.522, 9.725], [7.734, 9.245, 7.66], [3.402, 9.586, 11.212], [6.051, 6.814, 5.797], [0.946, 2.487, 10.888], [7.751, 3.126, 6.161], [7.892, 0.893, 11.153], [9.595, 1.535, 14.614], [3.732, 8.973, 13.924], [2.611, 9.563, 17.089], [1.903, 3.441, 7.247], [9.87, 6.97, 11.992], [0.908, 4.65, 6.724], [4.828, 7.58, 12.109], [4.376, 9.125, 12.422], [0.64, 10.018, 6.742], [0.274, 8.526, 6.25], [4.538, 0.976, 7.41], [0.408, 1.168, 10.142], [1.712, 7.989, 5.613], [6.982, 1.111, 14.647], [8.27, 4.556, 18.383], [1.548, 6.285, 20.531], [9.357, 2.843, 18.16], [9.521, 2.789, 20.324], [4.76, 7.617, 15.811], [1.549, 9.785, 20.534], [4.148, 2.824, 18.339], [1.191, 8.192, 17.032], [1.726, 1.501, 15.056], [9.056, 6.415, 18.173], [6.481, 9.014, 14.51], [3.015, 9.784, 21.931], [5.679, 1.041, 20.829], [6.794, 2.792, 20.532], [4.267, 6.29, 20.347], [5.679, 8.039, 20.829], [0.169, 9.998, 16.862], [4.31, 1.038, 22.304], [2.431, 6.65, 17.774], [7.125, 4.541, 22.348], [9.156, 9.775, 18.197], [5.597, 4.318, 18.611], [8.231, 1.114, 18.344], [6.792, 9.79, 20.534], [7.359, 6.296, 16.803], [3.015, 2.783, 21.931], [8.272, 2.789, 21.912], [9.564, 8.039, 22.278], [7.123, 1.042, 22.347], [9.52, 6.288, 20.324], [3.014, 6.284, 21.929], [4.266, 9.789, 20.348], [0.11, 7.993, 18.704], [4.114, 3.369, 15.131], [1.867, 8.033, 22.347], [7.724, 9.783, 16.756], [1.867, 4.534, 22.347], [4.31, 8.035, 22.304], [0.435, 1.034, 20.812], [5.416, 4.768, 15.355], [1.555, 0.984, 17.086], [0.435, 4.534, 20.809], [2.813, 3.023, 16.798], [1.866, 1.034, 22.352], [6.655, 4.411, 16.925], [8.272, 6.288, 21.911], [1.676, 4.668, 17.276], [3.005, 4.513, 18.806], [9.565, 4.536, 22.28], [1.142, 7.402, 15.16], [9.562, 1.039, 22.28], [4.31, 4.538, 22.305], [5.366, 8.261, 18.55], [4.268, 2.791, 20.348], [5.551, 1.031, 18.648], [7.905, 2.844, 16.527], [4.249, 9.938, 18.212], [3.007, 1.104, 18.482], [1.549, 2.783, 20.533], [6.539, 8.123, 16.861], [0.434, 8.035, 20.809], [8.27, 9.788, 21.912], [6.789, 1.066, 16.822], [6.794, 6.289, 20.532], [0.329, 4.374, 18.724], [-0.02, 5.669, 16.651], [7.125, 8.039, 22.346], [5.679, 4.54, 20.83], [9.52, 9.789, 20.324], [5.294, 2.558, 16.612], [0.272, 1.24, 18.677], [0.267, 2.869, 16.55], [1.835, 4.654, 13.594], [8.0, 8.075, 18.549], [8.256, 3.433, 13.504], [2.672, 3.833, 12.39], [7.902, 3.579, 12.007], [9.345, 5.843, 14.293], [5.197, 10.093, 16.426], [4.636, 2.302, 13.611], [9.438, 4.402, 13.818], [2.655, 4.899, 14.993], [3.24, 6.016, 19.02], [4.883, 3.178, 11.885], [7.066, 2.323, 11.363], [4.926, 9.03, 15.08], [3.223, 6.94, 14.559], [8.223, 2.1, 14.317], [7.163, 7.023, 11.19]]}, "run_times": ["melt and quench of 2 cells with the learned potential PET-MAD, 64 runs (161 atoms): 4,097 to 6,039 s each on 4 vCPUs (AMD EPYC).", "r²SCAN relaxation, 128 runs (161 atoms): 120 to 942 s each on 16 vCPUs (AMD EPYC, Intel Xeon).", "HSE06 single point, 4 runs (161 atoms): 430 to 622 s each on 16 vCPUs (AMD EPYC)."]}